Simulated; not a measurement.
{"formula": "Ba3MnHf2O9", "space_group": "P-3m1", "property": "phonon spectrum", "method": {"name": "harmonic phonons by finite displacements in r²SCAN+U", "program": "The DFT code for the forces and phonopy 4.13 for the interpolation, with our own scripts for the force constants and sums", "known_error": "In our tests of r²SCAN on magnetic insulators, mostly with a U, the highest optical frequency at Γ, without any longitudinal shift, was typically 1% from the measured one and at worst 35% (17 crystals), and the entropy, which lacks the spins' part, up to 22% too low (4)."}, "notes": ["The force constants are from frozen waves at 6 distinct wavevectors, on a superlattice that is at least 11 Å across.", "Its magnetic state has less symmetry than its space group, as has any distortion that comes with it, which can split modes, and where it makes two kinds of one named point, the softer is listed.", "The LO–TO splitting is from Born charges and ε∞ found by perturbation theory with PBEsol+U, on the crystal as relaxed in PBEsol+U, with a U of 3.9 eV on Mn, so the longitudinal modes and the highest frequency are less sure than the rest.", "The optical frequencies at Γ are without the shift of the longitudinal modes.", "The sums over the modes are given whether or not the crystal survives to each temperature, and leave out anharmonicity, thermal expansion and the spins' part.", "An instability between the calculated wavevectors could be missed, as could a weak one to a uniform strain.", "The Debye temperature is that of a Debye spectrum with the same mean frequency, and can lie far from the usual one, which rests on the sound waves.", "The dispersion's lines are in the reciprocal axes of the conventional cell, and run from Γ up to the wave that doubles the primitive cell. A point with * is interpolated, which is least sure for the lowest branches, and can make a real mode imaginary. At ζ = 0 the longitudinal modes have their shift for that direction. The moments make some equivalent directions unlike. Each line is only one of those, and its indices don't say which.", "The values leave out spin–orbit coupling.", "The remaining notes are on the crystal's structure and ground state.", "In our tests on oxides, the gap in r²SCAN with a U missed measured ones by 0.5 eV on average, and was about as often too wide as too narrow.", "r²SCAN+U can choose the wrong magnetic order, or give one to a crystal that really has none."], "structure": {"cell": {"a": 5.765, "c": 7.068}, "sites": [["Ba", "1a", 0, 0, 0], ["Ba", "2d", "1/3", "2/3", 0.3369], ["Mn", "1b", 0, 0, 0.5], ["Hf", "2d", "1/3", "2/3", 0.8252], ["O", "3e", 0.5, 0, 0], ["O", "6i", 0.1597, 0.8403, 0.6581]], "relaxed_in": "r²SCAN+U (U = 1.7 eV on Mn)", "starting_structure": "a calculated one from the Alexandria database"}, "values": {"has_imaginary_modes": false, "highest_frequency_cm-1": 796, "optical_frequencies_at_gamma_cm-1": [102, 108, 108, 109, 115, 115, 138, 138, 142, 175, 175, 187, 187, 188, 194, 215, 216, 219, 219, 234, 235, 285, 286, 290, 326, 352, 352, 390, 390, 394, 394, 423, 444, 487, 487, 495, 505, 505, 561, 561, 709, 790], "highest_longitudinal_frequency_at_gamma_cm-1": 796, "frequencies_at_zone_boundary_cm-1": {"A": [68, 68, 81, 81, 104, 120, 121, 125, 125, 140, 146, 146, 149, 152, 153, 165, 165, 169, 234, 240, 240, 245, 245, 283, 285, 322, 322, 323, 323, 380, 380, 402, 402, 402, 430, 463, 493, 493, 501, 501, 560, 560, 684, 685, 796], "M": [85, 87, 87, 99, 100, 102, 104, 107, 120, 136, 139, 164, 173, 174, 179, 190, 216, 230, 231, 242, 248, 262, 265, 301, 316, 316, 322, 333, 337, 347, 363, 401, 408, 436, 444, 447, 469, 485, 498, 515, 516, 563, 681, 735, 757], "L": [91, 92, 94, 99, 101, 104, 105, 110, 130, 133, 148, 152, 172, 182, 192, 193, 210, 217, 225, 247, 260, 260, 270, 281, 306, 307, 311, 331, 335, 366, 366, 374, 398, 436, 457, 470, 471, 473, 493, 506, 510, 565, 681, 717, 767]}, "dispersion_cm-1": {"(ζ, 0, 0)": {"ζ = 0": [0, 0, 0, 102, 108, 108, 109, 115, 115, 138, 141, 142, 175, 175, 187, 187, 188, 194, 215, 216, 219, 234, 235, 284, 285, 290, 308, 326, 352, 380, 390, 390, 394, 423, 436, 444, 487, 495, 505, 505, 548, 561, 651, 709, 790], "ζ = 1/4*": [55, 57, 95, 98, 104, 106, 107, 112, 114, 136, 139, 150, 174, 174, 178, 200, 206, 208, 217, 225, 235, 251, 255, 281, 300, 309, 312, 324, 343, 366, 382, 399, 402, 430, 442, 455, 478, 486, 502, 502, 534, 563, 669, 716, 776], "ζ = 1/2": [85, 87, 87, 99, 100, 102, 104, 107, 120, 136, 139, 164, 173, 174, 179, 190, 216, 230, 231, 242, 248, 262, 265, 301, 316, 316, 322, 333, 337, 347, 363, 401, 408, 436, 444, 447, 469, 485, 498, 515, 516, 563, 681, 735, 757]}, "(ζ, ζ, 0)": {"ζ = 0": [0, 0, 0, 102, 108, 108, 109, 115, 115, 138, 141, 142, 175, 175, 187, 187, 188, 194, 215, 216, 219, 234, 235, 284, 285, 290, 308, 326, 352, 380, 390, 390, 394, 423, 436, 444, 487, 495, 505, 505, 548, 561, 651, 709, 790], "ζ = 1/3*": [82, 92, 92, 92, 102, 102, 108, 111, 111, 140, 141, 141, 186, 186, 189, 198, 220, 220, 234, 240, 240, 286, 295, 295, 313, 313, 323, 323, 329, 340, 382, 382, 405, 441, 460, 460, 466, 469, 469, 522, 523, 556, 684, 751, 751], "ζ = 1/2": [85, 87, 87, 99, 100, 102, 104, 107, 120, 136, 139, 164, 173, 174, 179, 190, 216, 230, 231, 242, 248, 262, 265, 301, 316, 316, 322, 333, 337, 347, 363, 401, 408, 436, 444, 447, 469, 485, 498, 515, 516, 563, 681, 735, 757]}, "(0, 0, ζ)": {"ζ = 0": [0, 0, 0, 102, 108, 108, 109, 115, 115, 138, 138, 145, 175, 175, 187, 187, 188, 194, 216, 219, 219, 234, 235, 281, 285, 286, 290, 351, 352, 390, 390, 394, 394, 414, 423, 448, 487, 487, 505, 505, 561, 561, 642, 709, 796], "ζ = 1/4*": [42, 42, 72, 97, 97, 102, 119, 122, 122, 141, 142, 142, 162, 163, 164, 175, 175, 198, 221, 229, 229, 242, 242, 283, 287, 296, 297, 345, 345, 383, 383, 400, 400, 408, 424, 457, 489, 490, 503, 504, 560, 561, 657, 704, 796], "ζ = 1/2": [68, 68, 81, 81, 104, 120, 121, 125, 125, 140, 146, 146, 149, 152, 153, 165, 165, 169, 234, 240, 240, 245, 245, 283, 285, 322, 322, 323, 323, 380, 380, 402, 402, 402, 430, 463, 493, 493, 501, 501, 560, 560, 684, 685, 796]}}, "density_of_states": {"bin_width_cm-1": 40, "percent_of_modes": [0, 2, 16, 8, 10, 7, 7, 8, 7, 6, 3, 8, 7, 2, 2, 0, 1, 3, 1, 2]}, "mean_frequency_cm-1": 303, "mean_frequency_by_element_cm-1": {"Ba": 116, "Mn": 319, "Hf": 166, "O": 395}, "debye_temperature_of_the_mean_frequency_K": 582, "widest_gap_cm-1": 77, "branch_groups": [{"branches": 42, "range_cm-1": [0, 565], "kinetic_energy_percent": {"O": 57, "Ba": 21, "Hf": 14}}, {"branches": 3, "range_cm-1": [642, 796], "kinetic_energy_percent": {"O": 97}}], "zero_point_energy_meV_per_atom": 56.4, "vibrational_free_energy_meV_per_atom": {"50 K": 56, "100 K": 54, "200 K": 43, "298 K": 24, "600 K": -74, "1000 K": -260}, "vibrational_entropy_J_per_K_mol_atoms": {"50 K": 1.5, "100 K": 6.0, "200 K": 15.2, "298 K": 22.7, "600 K": 38.3, "1000 K": 50.6}, "isochoric_heat_capacity_J_per_K_mol_atoms": {"50 K": 3.7, "100 K": 9.6, "200 K": 17.0, "298 K": 20.4, "600 K": 23.6, "1000 K": 24.4}, "isochoric_specific_heat_at_298_K_J_per_g_K": 0.316, "mean_on_site_force_constant_N_per_m": {"Ba": 123, "Mn": 369, "Hf": 354, "O": 171}, "rms_displacement_along_one_axis_at_298_K_Å": {"Ba": 0.071, "Mn": 0.052, "Hf": 0.052, "O": 0.077}, "rms_displacement_along_one_axis_at_0_K_Å": {"Ba": 0.034, "Mn": 0.034, "Hf": 0.026, "O": 0.056}, "rms_displacement_by_axis_at_298_K_Å": {"Ba": {"c": 0.071, "perpendicular to c": 0.07}, "Mn": {"c": 0.052, "perpendicular to c": 0.051}, "Hf": {"c": 0.051, "perpendicular to c": 0.052}, "O": {"c": 0.077, "perpendicular to c": 0.077}}}, "ground_state": {"method": "r²SCAN+U", "program": "dft", "energy_above_hull_meV_per_atom": 33, "magnetic_order": "antiferromagnetic"}, "notes_on_the_results": {"notes": ["The zone's boundary is listed only where a wave doubles the cell. The softest mode there has 53% of its kinetic energy on Ba and 41% on Hf, and moves the atoms mostly perpendicular to c. Ba moves furthest.", "The forces are those of its calculated antiferromagnetic order at 0 K."]}, "run_times": {"this_property": ["r²SCAN+U single point, 132 runs (spin-polarised): from 39 s (30 atoms, 64 k-points) to 3.1 min (60 atoms, 32 k-points) on 16 vCPUs, summing to 3.2 h.", "PBEsol+U single point (30 atoms, 24 k-points, spin-polarised): 41 s on 4 vCPUs (AMD EPYC).", "PBEsol+U single point (30 atoms, 96 k-points, spin-polarised): 29 s on 16 vCPUs (AMD EPYC).", "PBEsol+U relaxation (30 atoms, 24 k-points, spin-polarised, 6 steps): 25 s on 16 vCPUs (AMD EPYC).", "PBEsol+U single point with band energies, 3 runs (30 atoms, 96 k-points, spin-polarised): from 30 s (bands at 27 k-points) to 59 s (bands at 72 k-points) on 16 vCPUs (AMD EPYC), summing to 2.2 min.", "PBEsol+U DFPT permittivity and Born charges with their ground state (30 atoms, 36 k-points, further k-points of its own for the field's response, spin-polarised): 7.9 min on 16 vCPUs (AMD EPYC).", "phonopy, phonon spectrum and thermal properties from given force constants (15 atoms): 18 s on 4 vCPUs (Intel Xeon).", "phonopy, phonon density of states from given force constants (15 atoms): 8 s on 4 vCPUs (Intel Xeon).", "phonopy, phonon dispersion from given force constants (15 atoms): 2 s on 4 vCPUs (Intel Xeon).", "Together these used 54 vCPU-hours."]}}